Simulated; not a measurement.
{"formula": "Pb2ZrTiO6", "space_group": "R3m", "property": "a dopant's or impurity's charge states, levels and formation energy", "of": {"defect": "interstitial Co"}, "series": ["Guests between the atoms in Pb2ZrTiO6 (R3m)", "Co between the atoms in different crystals"], "results": {"r²SCAN": {"method": {"name": "r²SCAN supercell at one k-point, searched from several starting structures in PBEsol, corrected for its size, and set against HSE06's band edges, with the energies of the states that are stable or nearly so from a larger supercell of 130 atoms", "program": "VASP 6.6.1 for the supercells and the alignment of the band edges, and our DFT code for the host's permittivities, gap in HSE06 and competing phases, with our own scripts for the search, the relaxations and the size correction", "known_error": "As it's run here, against 10 measured levels of interstitials (all in Si or Ge), this method was 0.08 eV off on average, or 7% of the gap (18% at worst), where guessing mid-gap is 27% off. Any that it didn't find in the gap (2) count as at its edge. That passed our mark. The tests of the method as it's run here weren't blind: the calculation, and our rules for which values count, were refined after results on those cases had been seen, though nothing was fitted to them. Formation energies were checked only for 8 interstitial 3d metals in Si, and were 0.43 eV (16%) from measured ones on average, and mostly too low.", "formation_energies": "They are VASP's, all lowered by 0.10 eV, which is our DFT code's difference from it on single points at a charge of +2, each with its own elements. That is because VASP's PAW files here are lighter. At a charge of +7 the shifted energy still lies about 0.29 eV above our DFT code's."}, "values": {"host_band_gap_in_HSE06_eV": 3.88, "stable_charges": null, "transition_levels": [{"charges": "+7/+5", "above_valence_band_eV": null, "below_conduction_band_eV": null}, {"charges": "+5/+3", "above_valence_band_eV": 0.57, "below_conduction_band_eV": 3.31}, {"charges": "+3/+2", "above_valence_band_eV": 1.39, "below_conduction_band_eV": 2.49}, {"charges": "+2/+1", "above_valence_band_eV": 2.38, "below_conduction_band_eV": 1.5}, {"charges": "+1/0", "above_valence_band_eV": 3.07, "below_conduction_band_eV": 0.81}, {"charges": "0/-1", "above_valence_band_eV": 3.46, "below_conduction_band_eV": 0.42}], "formation_energy_with_fermi_level_at_valence_band_top_eV": {"+7": null, "+6": -5.3, "+5": -5.39, "+4": -4.8, "+3": -4.26, "+2": -2.87, "+1": -0.49, "0": 2.58, "-1": 6.04}, "formation_energy_with_fermi_level_in_mid_gap_eV": 1.01, "growth_for_these_energies": {"favours_the_defect": "most", "chemical_potentials_from_elements_at_0_K_eV": {"Co": 0.0}, "in_equilibrium_with": ["elemental Co"]}, "unpaired_electrons": {"+7": 4, "+5": 2, "+3": 2, "+2": 1, "+1": null, "0": 1, "-1": 0}, "capture_of_a_carrier": {"charge_before": 1, "captures": "hole", "zero_phonon_line_eV": 2.38, "relaxation_energy_eV": 1.22, "mean_phonon_energy_meV": 50, "huang_rhys_factor": null, "classical_barrier_to_nonradiative_capture_eV": 0.28, "emission_peak_if_radiative_eV": 1.17, "emission_width_at_300_K_eV": 0.67}}, "bader_charges": {"method": "Bader's partition of r²SCAN's density in our DFT code, on VASP's structures and spins, in units of e. They are usually much smaller than formal charges.", "by_the_cell's_charge": {"+7": {"guest": 1.48, "nearest_neighbours": [{"element": "O", "count": 4, "mean_charge": -1.06, "in_the_perfect_crystal": -1.3}]}, "+5": {"guest": 1.36, "nearest_neighbours": [{"element": "O", "count": 4, "mean_charge": -1.13, "in_the_perfect_crystal": -1.3}]}, "+3": {"guest": 1.31, "nearest_neighbours": [{"element": "O", "count": 4, "mean_charge": -1.21, "in_the_perfect_crystal": -1.3}]}, "+2": {"guest": 1.01, "nearest_neighbours": [{"element": "O", "count": 4, "mean_charge": -1.25, "in_the_perfect_crystal": -1.3}]}, "+1": {"guest": 0.74, "nearest_neighbours": [{"element": "O", "count": 4, "mean_charge": -1.29, "in_the_perfect_crystal": -1.3}]}, "0": {"guest": 0.53, "nearest_neighbours": [{"element": "O", "count": 4, "mean_charge": -1.29, "in_the_perfect_crystal": -1.3}]}, "−1": {"guest": 0.21, "nearest_neighbours": [{"element": "O", "count": 3, "mean_charge": -1.27, "in_the_perfect_crystal": -1.3}]}}}, "second_code": {"method": "Our DFT code repeated the stable states in r²SCAN as single points on VASP's structures and spins, with its own PAW files and its own energies of the elements. It then searched each for a lower electronic state, with the spin free and the atoms held. The structures, the band edges, any change in a larger supercell and any hydrogen-like estimate are taken from the first calculation, so those aren't checked.", "levels_above_valence_band": {"(+5/+3)": {"VASP_eV": 0.57, "dft_eV": 0.61, "difference_as_percent_of_the_gap": 1.1}, "(+3/+2)": {"VASP_eV": 1.39, "dft_eV": 1.45, "difference_as_percent_of_the_gap": 1.6}, "(+2/+1)": {"VASP_eV": 2.38, "dft_eV": 2.41, "difference_as_percent_of_the_gap": 0.8}, "(+1/0)": {"VASP_eV": 3.07, "dft_eV": 3.15, "difference_as_percent_of_the_gap": 2.0}, "(0/−1)": {"VASP_eV": 3.46, "dft_eV": 3.46, "difference_as_percent_of_the_gap": 0.1}}, "formation_energy_from_the_elements_in_mid_gap": {"VASP_eV": 1.11, "dft_eV": 1.01, "difference_as_percent": -9.0}, "search_by_charge": {"+7": "It found no state more than 0.05 eV lower.", "+5": "It found no state more than 0.05 eV lower.", "+3": "It found no state more than 0.05 eV lower.", "+2": "It found no state more than 0.05 eV lower.", "+1": "It found no state more than 0.05 eV lower.", "0": "It found no state more than 0.05 eV lower.", "−1": "It found no state more than 0.05 eV lower."}}, "g0w0": {"method": "Our DFT code ran G₀W₀ from r²SCAN, without spin–orbit coupling, on the host's own cell, with a k-mesh of 4×4×4, and on the defect's closed shells, with the supercell's 60 sites and one k-point. A closed shell's quasiparticle gives the level with the atoms held, and our own code corrects that for the cell's size, taking its charge as a point. VASP's energy of the relaxation that follows is added where an electron leaves, and subtracted where one arrives. A level that takes several electrons at once is the mean of its steps. These levels weren't converged in the cell's size or checked against measurements, and a d or f level can depend strongly on the functional from which G₀W₀ starts.", "host's_gap_eV": 4.11, "levels": {"(0/−1)": {"r²SCAN's_level_as_percent_of_HSE06's_gap": 89, "G₀W₀'s_level_above_its_valence_band_eV": 3.56, "as_percent_of_its_gap": 87, "steps": [{"from_charge": -1, "to_charge": 0, "G₀W₀'s_level_with_the_atoms_held_eV": 2.32, "r²SCAN's_relaxation_energy_eV": 1.09, "change_in_a_larger_supercell_eV": 0.15}]}}}}, "HSE06": {"method": {"name": "HSE06 supercell at one k-point, with the atoms relaxed from where r²SCAN left them after a search in PBEsol, and also from where the other hybrid did, and corrected for its size, with r²SCAN's changes of energy in a larger supercell of 130 atoms", "program": "Our DFT code, after the semilocal runs in VASP 6.6.1, with our own scripts for the search, the relaxations and the size correction", "known_error": "As it's run here, against 9 measured levels of interstitials (all in Si or Ge), this method was 0.13 eV off on average, or 12% of the gap (28% at worst), where guessing mid-gap is 26% off. Any that it didn't find in the gap (2) count as at its edge. That missed our pass mark, since it lacked over a fifth of the levels. It gave no value for 1 more. The tests of the method as it's run here weren't blind: the calculation, and our rules for which values count, were refined after results on those cases had been seen, though nothing was fitted to them."}, "values": {"host_band_gap_eV": 3.92, "stable_charges": [5, 3, 2, 1, 0, -1], "further_charges_may_be_stable": true, "transition_levels": [{"charges": "+5/+3", "above_valence_band_eV": 0.31, "below_conduction_band_eV": 3.61}, {"charges": "+3/+2", "above_valence_band_eV": 1.31, "below_conduction_band_eV": 2.61}, {"charges": "+2/+1", "above_valence_band_eV": 2.46, "below_conduction_band_eV": 1.46}, {"charges": "+1/0", "above_valence_band_eV": 3.27, "below_conduction_band_eV": 0.64}, {"charges": "0/-1", "above_valence_band_eV": 3.35, "below_conduction_band_eV": 0.57}], "capture_of_a_carrier": {"charge_before": 1, "captures": "hole", "zero_phonon_line_eV": 2.46, "relaxation_energy_eV": 0.96, "mean_phonon_energy_meV": 49, "huang_rhys_factor": null, "classical_barrier_to_nonradiative_capture_eV": 0.58, "emission_peak_if_radiative_eV": 1.5, "emission_width_at_300_K_eV": 0.6}}}, "DD-RSH-CAM": {"method": {"name": "DD-RSH-CAM supercell at one k-point, with the atoms relaxed from where r²SCAN left them after a search in PBEsol, and also from where the other hybrid did, and corrected for its size, with r²SCAN's changes of energy in a larger supercell of 130 atoms", "program": "Our DFT code, after the semilocal runs in VASP 6.6.1, with our own scripts for the search, the relaxations and the size correction", "known_error": "As it's run here, against 9 measured levels of interstitials (all in Si or Ge), this method was 0.23 eV off on average, or 20% of the gap (54% at worst), and mostly too high, where guessing mid-gap is 26% off. Any that it didn't find in the gap (2) count as at its edge. That missed our pass mark, since it lacked over a fifth of the levels. It gave no value for 1 more. The tests of the method as it's run here weren't blind: the calculation, and our rules for which values count, were refined after results on those cases had been seen, though nothing was fitted to them."}, "values": {"host_band_gap_eV": 4.42, "stable_charges": [6, 5, 3, 2, -1], "further_charges_may_be_stable": true, "transition_levels": [{"charges": "+6/+5", "above_valence_band_eV": 0.22, "below_conduction_band_eV": 4.2}, {"charges": "+5/+3", "above_valence_band_eV": 0.3, "below_conduction_band_eV": 4.11}, {"charges": "+3/+2", "above_valence_band_eV": 1.1, "below_conduction_band_eV": 3.32}, {"charges": "+2/-1", "above_valence_band_eV": 3.46, "below_conduction_band_eV": 0.95}]}}}, "agreement": "The functionals HSE06 and DD-RSH-CAM agree that this defect can turn positive (a donor level) or negative (an acceptor level), but not on its charges: in HSE06 it is stable at a charge of +5, +3, +2, +1, 0 and −1; in DD-RSH-CAM at +6, +5, +3, +2 and −1. A level counts here however deep it is, and needn't dope the crystal. Further charges may be stable in each. The defect has no settled list of charges in r²SCAN. Of the levels that can be compared, (+3/+2) differs most: r²SCAN, HSE06 and DD-RSH-CAM put it 36%, 33% and 25% of the way up their gaps, and differ by 11% of the gap. Levels that aren't settled in r²SCAN are left out of this comparison, and may differ more. These results aren't independent: the hybrids start from r²SCAN's structures and spins, or from each other's, and try no other charge, and r²SCAN takes HSE06's band edges. At a charge of +3 their spins differ, with a net moment of 2 μB in r²SCAN, 2 μB in HSE06 and 4 μB in DD-RSH-CAM. At a charge of +2 their spins differ, with a net moment of 1 μB in r²SCAN, 3 μB in HSE06 and 3 μB in DD-RSH-CAM.", "formation_energy_from_the_elements_in_mid_gap": {"about": "The guest comes from its element at 0 K, and any atom that it replaces returns to its own, so no compound limits their chemical potentials. The Fermi level is in the middle of HSE06's gap, and each method has its own lowest charge there. The elements have r²SCAN's structures and magnetic orders in each method, but for weak moments and moves worth under 0.05 eV, and any change that r²SCAN found in a larger supercell is added in each. Unless it's noted otherwise, the r²SCAN and rev-vdW-DF2 values are VASP's, shifted by our DFT code's difference from it on single points in r²SCAN. The HSE06 value comes from the same code and supercells as its levels, with no dispersion forces. The rev-vdW-DF2 value comes from single points in VASP on r²SCAN's structures and spins, at each charge within 0.5 eV of the lowest in r²SCAN. HSE06's and rev-vdW-DF2's formation energies haven't been checked against measurements. HSE06's value rests on elemental Co, and a hybrid is poorly suited to a magnetic metal.", "r²SCAN": {"program": "VASP, shifted towards our DFT code", "charge": 2, "energy_eV": 1.01}, "HSE06": {"program": "our DFT code", "charge": 2, "energy_eV": 0.34, "by_charge_with_fermi_level_at_valence_band_top_eV": {"+5": -5.5, "+3": -4.89, "+2": -3.58, "+1": -1.12, "0": 2.15, "−1": 5.5}}, "rev-vdW-DF2": {"program": "VASP, shifted towards our DFT code", "charge": 2, "energy_eV": 1.52}, "agreement": {"on_the_sign": "they agree", "spread_eV": 1.18, "spread_as_percent_of_the_mean_size": 123}}, "explaining_quantities": {"about": "These are for the first supercell, and the charges that came out stable, except those whose energy is only an estimate. Each functional relaxes from the last one's structure, and stops once it's predicted to gain under 8 meV more (16 in r²SCAN, after its first step), so distances may be a few hundredths of an Å off its own minimum, or still the last one's. One k-point can split bonds that should be equal, by as much as 6% for a soft centre in a narrow gap, and so a splitting of that size doesn't show a real distortion. A guest's move off its site may be false too. Orbitals are Kohn–Sham ones at the supercell's one k-point, which misses the band edges, and count from that functional's own valence-band top with no correction for the cell's charge, so they aren't transition levels. The nearest atoms needn't all be bonded.", "host_band_edges_on_r²SCAN's_structure_with_the_mean_potentials_aligned": {"r²SCAN": {"valence_band_top_eV": 0.0, "conduction_band_bottom_eV": 2.99}, "HSE06": {"valence_band_top_eV": -0.43, "conduction_band_bottom_eV": 3.45}}, "host_static_permittivity_in_r²SCAN_principal_values": [30.0, 177.4, 177.4], "r²SCAN": {"moments_and_shares": "within VASP's atomic spheres", "by_charge": {"+7": {"is_settled": false, "nearest_atoms_Å": {"O": [1.76, 1.77, 1.77, 1.8]}, "largest_move_of_a_host_atom_Å": 0.87, "the_cell's_moment_μB": 4, "moment_on_the_guest_μB": 1.96, "highest_filled_orbital": {"eV": -0.03, "percent_on_the_guest": 4}, "lowest_empty_orbital": {"eV": 0.24, "percent_on_the_guest": 72}}, "+5": {"is_settled": false, "nearest_atoms_Å": {"O": [1.8, 1.82, 1.82, 1.82]}, "largest_move_of_a_host_atom_Å": 0.79, "the_cell's_moment_μB": 2, "moment_on_the_guest_μB": 1.44, "highest_filled_orbital": {"eV": -0.22, "percent_on_the_guest": 63}, "lowest_empty_orbital": {"eV": 0.47, "percent_on_the_guest": 19}}, "+3": {"is_settled": false, "nearest_atoms_Å": {"O": [1.85, 1.85, 1.87, 1.87]}, "largest_move_of_a_host_atom_Å": 0.75, "the_cell's_moment_μB": 2, "moment_on_the_guest_μB": 1.64, "highest_filled_orbital": {"eV": 0.09, "percent_on_the_guest": 59}, "lowest_empty_orbital": {"eV": 1.34, "percent_on_the_guest": 67}}, "+2": {"is_settled": false, "nearest_atoms_Å": {"O": [1.93, 1.93, 1.94, 1.94]}, "largest_move_of_a_host_atom_Å": 0.71, "the_cell's_moment_μB": 1, "moment_on_the_guest_μB": 0.86, "highest_filled_orbital": {"eV": 0.78, "percent_on_the_guest": 80}, "lowest_empty_orbital": {"eV": 2.38, "percent_on_the_guest": 62}}, "+1": {"is_settled": false, "nearest_atoms_Å": {"O": [2.07, 2.09, 2.1, 2.14], "Pb": [2.58]}, "largest_move_of_a_host_atom_Å": 0.7, "the_cell's_moment_μB": 2, "moment_on_the_guest_μB": 1.82, "highest_filled_orbital": {"eV": 1.35, "percent_on_the_guest": 89}, "lowest_empty_orbital": {"eV": 2.94, "percent_on_the_guest": 41}}, "0": {"is_settled": false, "nearest_atoms_Å": {"O": [2.05, 2.06, 2.13, 2.15], "Pb": [2.53, 2.55]}, "largest_move_of_a_host_atom_Å": 0.66, "the_cell's_moment_μB": 1, "moment_on_the_guest_μB": 1.28, "highest_filled_orbital": {"eV": 2.32, "percent_on_the_guest": 53}, "lowest_empty_orbital": {"eV": 3.09, "percent_on_the_guest": 2}}, "-1": {"is_settled": false, "nearest_atoms_Å": {"O": [1.91, 1.99, 1.99], "Pb": [2.52]}, "largest_move_of_a_host_atom_Å": 0.65, "the_cell's_moment_μB": 0, "highest_filled_orbital": {"eV": 1.91, "percent_on_the_guest": 54}, "lowest_empty_orbital": {"eV": 3.11, "percent_on_the_guest": 1}}}}, "HSE06": {"moments_and_shares": "Hirshfeld's and Voronoi's, in our DFT code", "by_charge": {"+5": {"nearest_atoms_Å": {"O": [1.79, 1.81, 1.81, 1.82]}, "largest_move_of_a_host_atom_Å": 0.8, "the_cell's_moment_μB": 2, "moment_on_the_guest_μB": 1.75, "highest_filled_orbital": {"eV": -0.18, "percent_on_the_guest": 5}, "lowest_empty_orbital": {"eV": 1.63, "percent_on_the_guest": 9}}, "+3": {"nearest_atoms_Å": {"O": [1.85, 1.85, 1.86, 1.86]}, "largest_move_of_a_host_atom_Å": 0.77, "the_cell's_moment_μB": 2, "moment_on_the_guest_μB": 1.73, "highest_filled_orbital": {"eV": -0.08, "percent_on_the_guest": 7}, "lowest_empty_orbital": {"eV": 2.59, "percent_on_the_guest": 60}}, "+2": {"nearest_atoms_Å": {"O": [2.0, 2.0, 2.0, 2.01]}, "largest_move_of_a_host_atom_Å": 0.75, "the_cell's_moment_μB": 3, "moment_on_the_guest_μB": 2.52, "highest_filled_orbital": {"eV": 0.14, "percent_on_the_guest": 27}, "lowest_empty_orbital": {"eV": 3.69, "percent_on_the_guest": 42}}, "+1": {"nearest_atoms_Å": {"O": [2.08, 2.09, 2.12, 2.14], "Pb": [2.59]}, "largest_move_of_a_host_atom_Å": 0.71, "the_cell's_moment_μB": 2, "moment_on_the_guest_μB": 1.83, "highest_filled_orbital": {"eV": 1.16, "percent_on_the_guest": 73}, "lowest_empty_orbital": {"eV": 4.07, "percent_on_the_guest": 3}}, "0": {"nearest_atoms_Å": {"O": [2.09, 2.11, 2.11, 2.12]}, "largest_move_of_a_host_atom_Å": 0.85, "the_cell's_moment_μB": 1, "moment_on_the_guest_μB": 1.83, "highest_filled_orbital": {"eV": 2.2, "percent_on_the_guest": 2}, "lowest_empty_orbital": {"eV": 3.88, "percent_on_the_guest": 16}}, "-1": {"nearest_atoms_Å": {"O": [2.11, 2.11, 2.11, 2.12], "Pb": [2.64]}, "largest_move_of_a_host_atom_Å": 0.93, "the_cell's_moment_μB": 0, "moment_on_the_guest_μB": 1.81, "highest_filled_orbital": {"eV": 2.46, "percent_on_the_guest": 1}, "lowest_empty_orbital": {"eV": 4.03, "percent_on_the_guest": 19}}}}, "DD-RSH-CAM": {"moments_and_shares": "Hirshfeld's and Voronoi's, in our DFT code", "by_charge": {"+6": {"nearest_atoms_Å": {"O": [1.8, 1.82, 1.83, 1.83]}, "largest_move_of_a_host_atom_Å": 1.13, "the_cell's_moment_μB": 1, "moment_on_the_guest_μB": 2.01, "highest_filled_orbital": {"eV": -0.09, "percent_on_the_guest": 5}, "lowest_empty_orbital": {"eV": 1.69, "percent_on_the_guest": 4}}, "+5": {"nearest_atoms_Å": {"O": [1.8, 1.82, 1.83, 1.83]}, "largest_move_of_a_host_atom_Å": 0.87, "the_cell's_moment_μB": 2, "moment_on_the_guest_μB": 2.07, "highest_filled_orbital": {"eV": -0.22, "percent_on_the_guest": 3}, "lowest_empty_orbital": {"eV": 2.16, "percent_on_the_guest": 6}}, "+3": {"nearest_atoms_Å": {"O": [1.83, 1.85, 1.97, 1.98]}, "largest_move_of_a_host_atom_Å": 0.8, "the_cell's_moment_μB": 4, "moment_on_the_guest_μB": 3.21, "highest_filled_orbital": {"eV": -0.18, "percent_on_the_guest": 2}, "lowest_empty_orbital": {"eV": 3.31, "percent_on_the_guest": 51}}, "+2": {"nearest_atoms_Å": {"O": [2.01, 2.01, 2.01, 2.02]}, "largest_move_of_a_host_atom_Å": 0.8, "the_cell's_moment_μB": 3, "moment_on_the_guest_μB": 2.7, "highest_filled_orbital": {"eV": -0.15, "percent_on_the_guest": 4}, "lowest_empty_orbital": {"eV": 4.68, "percent_on_the_guest": 2}}, "-1": {"nearest_atoms_Å": {"O": [2.12, 2.12, 2.13, 2.13]}, "largest_move_of_a_host_atom_Å": 0.97, "the_cell's_moment_μB": 0, "moment_on_the_guest_μB": 1.93, "highest_filled_orbital": {"eV": 1.62, "percent_on_the_guest": 1}, "lowest_empty_orbital": {"eV": 4.72, "percent_on_the_guest": 10}}}}}, "structure": {"host": {"relaxed_in": "r²SCAN", "relaxed_by": "our DFT code", "cell": {"a": 5.734, "c": 14.243}, "sites": [["Pb", "3a", 0, 0, 0], ["Pb", "3a", 0, 0, 0.4975], ["Zr", "3a", 0, 0, 0.7297], ["Ti", "3a", 0, 0, 0.2297], ["O", "9b", 0.1667, 0.8333, 0.2936], ["O", "9b", 0.1768, 0.8232, 0.7988]], "starting_structure": "a calculated one from the Materials Project"}, "defect_in_r²SCAN": {"supercell_vectors_Å": [[5.734, -6.621, -4.748], [-2.867, 8.276, -4.748], [5.734, 6.621, 4.748]], "the_16_nearest_atoms_from_the_guest_by_charge_Å": {"+7, not settled": [["O", 0.09, -1.39, -1.07], ["O", -1.34, 0.68, -0.94], ["O", -0.04, 1.36, 1.13], ["O", 1.38, -0.6, 0.98], ["Pb", 1.89, 1.45, -1.26], ["Pb", -1.58, -1.18, 1.87], ["Ti", -1.45, -0.87, -2.41], ["Zr", 1.65, -2.53, 0.13], ["Zr", -1.44, 2.68, 0.17], ["Ti", 1.57, 0.9, 2.5], ["O", -0.21, -2.92, 1.26], ["O", 0.0, -0.21, 3.31], ["O", 0.23, 3.12, -1.17], ["O", -0.06, 0.13, -3.43], ["O", 2.75, 1.77, 1.19], ["O", -2.72, -1.79, -1.3]], "+5, not settled": [["O", -1.3, 0.72, -1.03], ["O", 1.32, -0.72, 1.02], ["O", -1.3, -0.73, 1.05], ["O", 1.33, 0.7, -1.03], ["Pb", 0.44, -2.28, -1.18], ["Pb", 0.4, 1.85, 1.8], ["Zr", 0.02, 1.67, -2.4], ["Ti", -2.94, -0.05, 0.03], ["Ti", 3.04, -0.06, 0.11], ["Zr", 0.04, -1.74, 2.5], ["O", 2.79, 1.6, 1.19], ["O", 2.78, -1.65, -1.14], ["O", 0.25, -3.3, 1.07], ["O", -2.93, -1.55, -1.22], ["O", -2.95, 1.67, 1.03], ["O", 0.27, 0.1, 3.54]], "+3, not settled": [["O", 0.05, -1.52, -1.05], ["O", -0.01, 1.53, 1.04], ["O", -1.31, 0.81, -1.05], ["O", 1.32, -0.79, 1.06], ["Pb", 2.02, 1.17, -1.23], ["Pb", -1.72, -0.98, 1.76], ["Zr", -1.42, -0.81, -2.36], ["Ti", -1.4, 2.6, 0.09], ["Ti", 1.57, -2.51, 0.1], ["Zr", 1.5, 0.86, 2.47], ["O", 2.84, -1.69, -1.2], ["O", -0.04, 3.31, -1.21], ["O", 0.07, -3.35, 1.1], ["O", -2.87, 1.76, 1.12], ["O", 2.94, 1.67, 1.09], ["O", -2.89, -1.75, -1.24]], "+2, not settled": [["O", 0.08, -1.6, -1.08], ["O", -1.36, 0.86, -1.07], ["O", -0.01, 1.6, 1.09], ["O", 1.37, -0.82, 1.1], ["Pb", 2.0, 1.15, -1.17], ["Pb", -1.68, -0.95, 1.75], ["Zr", -1.38, -0.79, -2.29], ["Ti", -1.37, 2.58, 0.13], ["Ti", 1.56, -2.48, 0.13], ["Zr", 1.49, 0.86, 2.47], ["O", 2.86, -1.69, -1.18], ["O", -0.04, 3.32, -1.2], ["O", 0.07, -3.35, 1.12], ["O", -2.86, 1.76, 1.14], ["O", 2.94, 1.67, 1.1], ["O", -2.88, -1.75, -1.23]], "+1, not settled": [["O", -1.41, 0.96, -1.17], ["O", 0.1, -1.72, -1.18], ["O", 1.5, -0.85, 1.19], ["O", 0.02, 1.81, 1.15], ["Pb", 2.01, 1.1, -1.18], ["Pb", -1.76, -0.93, 1.65], ["Zr", -1.35, -0.76, -2.29], ["Ti", 1.46, -2.43, 0.11], ["Ti", -1.35, 2.56, 0.11], ["Zr", 1.41, 0.88, 2.47], ["O", -2.83, 1.72, 1.09], ["O", 2.86, -1.62, -1.21], ["O", 0.12, -3.37, 1.11], ["O", -2.89, -1.63, -1.25], ["O", 2.97, 1.64, 1.06], ["O", -0.11, 3.42, -1.23]], "0, not settled": [["O", -1.36, 0.93, -1.22], ["O", 1.45, -0.91, 1.15], ["O", 0.02, 1.79, 1.15], ["O", 0.05, -1.79, -1.19], ["Pb", 1.92, 0.98, -1.32], ["Pb", -1.78, -1.0, 1.53], ["Zr", -1.35, -0.82, -2.31], ["Ti", -1.37, 2.47, 0.08], ["Ti", 1.46, -2.47, 0.07], ["Zr", 1.42, 0.8, 2.4], ["O", -2.83, 1.61, 1.03], ["O", 2.78, -1.54, -1.28], ["O", 2.97, 1.6, 1.0], ["O", -2.94, -1.59, -1.27], ["O", -0.1, 3.38, -1.24], ["O", -0.04, 0.1, 3.61]], "-1, not settled": [["O", 0.17, 1.61, 1.02], ["O", -1.42, -0.85, 1.09], ["O", 0.23, -1.38, -1.41], ["Pb", -1.59, 1.08, -1.63], ["Pb", 2.04, -0.94, 1.16], ["Ti", -1.23, 0.84, 2.11], ["Zr", -1.21, -2.41, -0.25], ["Zr", 1.53, 2.33, -0.34], ["Ti", 1.61, -0.69, -2.52], ["O", 2.13, 1.12, -1.97], ["O", -2.63, 1.6, 0.76], ["O", -0.06, 0.0, 3.39], ["O", 0.15, -3.44, 0.86], ["O", -2.75, -1.7, -1.59], ["O", 3.22, 1.69, 0.7], ["O", 0.11, 3.35, -1.56]]}}}, "notes": {"on all the methods": ["Charges from +7 to −1 were calculated, in a supercell of 60 atoms whose images lie 10.0 Å apart. There, at one mean-value k-point, away from Γ, VASP relaxed 214 defect structures with PBEsol, and then, with r²SCAN, the best at each charge that the defect held. A relaxation stops, often at its first step in the second functional, once it is predicted to gain under 4 meV more in the first or 8 meV in the second (16 after its first step), and that gain is counted. One that runs out of steps may have up to 50 meV left. The size correction (after Kumagai and Oba) uses a static permittivity of 30 to 177 by axis. Of the structures in PBEsol, 108 began from random places, at charges of +7, +6, +5, +4, +3, +2, +1, 0 and −1, and nine of these came to no usable end. Where PBEsol left other forms near the best there, the lowest few were relaxed in r²SCAN too. Last, two in PBEsol began from the best structure of a nearby charge. That stage, with its finds carried to nearby charges, lowered the first supercell's own state by 0.87 eV at +7, 0.32 eV at +6, 0.20 eV at +5 and 0.14 eV at −1. Since the first supercell's size can decide between close structures, ten more of them, at charges of +7, +5, +4, +3, +2, +1, 0 and −1, were relaxed in r²SCAN in a larger one too. No clearly lower state came of that.", "Only its likeliest places and some random ones were calculated, so a lower one may have been missed.", "A guest that takes a host atom's site, and leaves that atom between the others, can count as this defect too, but the search often misses such forms. The values aren't compared with those of the two as separate defects, which may cost less.", "Only the nearest neighbours are listed, so longer bonds may be left out.", "Every value leaves out spin–orbit coupling, which in r²SCAN narrows the host's gap by 0.03 eV (1%).", "The host was relaxed with its symmetry kept. On a coarser k-mesh that both codes took, VASP's gap with the supercell's PAW files differs from our DFT code's in HSE06 by −0.056 eV (−1.4%), and in DD-RSH-CAM by +0.013 eV (+0.3%). The conduction-band bottom is set by our DFT code's gap, so depths below it from VASP's cells would change by as much against VASP's own.", "DD-RSH-CAM's share of exact exchange comes from the electronic permittivity in r²SCAN, and wasn't made self-consistent. Fitted to the screening in the random-phase approximation on r²SCAN's bands, its inverse range is 1.40 Å⁻¹.", "The search can still miss a lower structure. In 91 settled defects of a random sample, twelve further random starting structures at each charge that they held lowered the least energy at some Fermi level by over 0.1 eV in 11, in r²SCAN's first supercell. The median of those falls was 0.4 eV (17% of the gap), and the largest 1.9 eV. Counting unstable charges too, 27 of 424 states fell by over 0.1 eV. This record's values include no such further random structures.", "At a charge of +6, +5 and −1, the stage with random starts replaced the search's earlier state, for a gain of under 0.5 eV. That earlier state may not have gone on to any larger supercell or hybrid, where it could be the lower. ", "To scale any error here, 0.1 eV is 2.6% of this crystal's gap in HSE06. The tests and other runs of ours that the methods' notes cite mostly used earlier builds of the programs."], "on r²SCAN": ["Aligned by the mean electrostatic potential, HSE06's valence-band top lies 0.43 eV below r²SCAN's, and its conduction-band bottom 0.46 eV above r²SCAN's, whose gap is 2.99 eV with the supercell's settings. Unless it is said below, a deep level stays put while those edges move, so its depth changes by that edge's shift.", "With r²SCAN, VASP also relaxed the states that are stable or nearly so in a larger supercell, of 130 atoms whose images lie 12.8 Å apart, and corrected them likewise. That changed their energies by +0.77 eV at +7, +0.16 eV at +5, +0.08 eV at +4, +0.12 eV at +3, +0.14 eV at +2, +0.10 eV at +1, +0.05 eV at 0 and +0.20 eV at −1. One more state was run in that cell, but at a charge of +6, a carrier that was held in the first cell didn't stay localised there by our test, which can be too strict, so its energy is less sure. The results include those changes, while the structures and the relaxation that follows a capture are the first cell's. Any other charge takes the change of the nearest one that was repeated. Counting from the valence-band top, the first cell alone gave (+7/+5) at 0.44 eV; (+5/+3) at 0.58 eV; (+3/+2) at 1.37 eV; (+2/+1) at 2.42 eV; (+1/0) at 3.12 eV; (0/−1) at 3.31 eV. Not all of that is settled. A still larger cell might move (+7/+5), (0/−1) and the formation energy by up to as much again, either way.", "The level (+5/+3) takes more than one electron at once, but there the charge +4 lies 0.03 eV higher, so near that a negative U isn't shown.", "At a charge of +3, with two unpaired electrons and 83% of the atoms' spin on one Co, it has 4 O at 1.86 Å, and one Pb atom has moved 0.8 Å away from it. At a charge of +2, with one unpaired electron and 74% of the atoms' spin on one Co, it has 4 O at 1.93 Å, and one Pb atom has moved 0.7 Å away from it. At a charge of +1, with two unpaired electrons and 83% of the atoms' spin on one Co, it has 4 O at 2.07 to 2.14 Å. At a charge of +5, with two unpaired electrons and 70% of the atoms' spin on one Co, it has 4 O at 1.82 Å, and one Pb atom has moved 0.8 Å away from it. At a charge of 0, with one unpaired electron and 75% of the atoms' spin on one Co, it has 4 O at 2.05 to 2.15 Å.", "At a charge of +1 the defect can capture a hole from the valence-band top, which frees 2.38 eV. The atoms then move, by 6.7 amu^½ Å in mass-weighted distance, and give 1.22 eV to phonons, so the emission peaks at 1.17 eV. Of that relaxation, 0.30 eV is the correction for the cell's size, mostly for the ions' polarisation beyond it. The motion and its forces are only those within the cell. By the forces that set off that motion, the phonons' mean energy is 50 meV. That makes the band 0.58 eV wide at half its height in the cold, and 0.67 eV at 300 K. The two states' parabolas cross 0.28 eV up, which is the classical barrier to capture without light. Any error in HSE06's gap passes into these energies. Stiff modes rule the phonons' mean energy, and far softer ones the atoms' motion, so that Huang–Rhys factor can't be trusted. This isn't the light of a transition within Co's own d or f shells, which wasn't calculated. In our tests of an earlier version of this method in GaN, emission peaks were 0.15 to 0.9 eV too low, or 4 to 26% of its gap.", "At a charge of +7, +5, +3 and −1 at least one starting structure didn't settle, or moved atoms too far out for this cell, and is left out. Where Co has a partly filled d or f shell, its levels are less sure, since r²SCAN misplaces such a shell. The spin isn't settled, since in the first supercell, with no unpaired electrons the charge of +1 lies only about 0.04 eV higher than with two. At a charge of +7 the search's last stage found a form 0.2 eV lower in PBEsol. It isn't counted, since it moved atoms too far out for this cell, may have distorted the crystal as a whole, or didn't settle in r²SCAN, so such a state isn't ruled out, and the energy and levels at that charge may be off by as much. At a charge of +7 the correction for the cell's size is 1.2 eV. It takes the charge as a point, and hasn't been tested here at so high a charge, so what rests on that state is less sure than usual. The search stops at a charge of +7, though the defect may have more electrons to lose. So a level may be missing, and the formation energy too high where the Fermi level is low.", "At a charge of +7 a lower form was found that couldn't be counted, so its energy and levels aren't settled.", "These numbers aren't settled, and are only for information. The charges that came out stable are +7, +5, +3, +2, +1, 0 and −1. With the Fermi level at the valence-band top, the formation energy came out at −5.67 eV at a charge of +7. Counted from the valence-band top, the runs put the level (+7/+5) at 0.14 eV.", "With the Fermi level less than 1.44 eV above the valence-band top its energy is below zero, so it would form until it had pushed the Fermi level back.", "The level (0/−1) lies inside r²SCAN's own conduction band, and would leave the gap if it moved with that edge to HSE06's. By this method, the last electron at a charge of −1 is bound hardly more deeply, if at all, than one that traps itself in the perfect crystal, which gains 0.39 eV with its self-interaction avoided. So it may belong or pass to the host, and that charge may not be stable. Its structure at a charge of +7 and −1 isn't described here, and may differ by bonds that are broken or made. In such a compound of Pb and Ti, HSE06's gap may be too wide as well as too narrow, and the levels' depths err with it. The edges' error also passes into the formation energies of charged states, and of those with a shallow or localised carrier.", "The chemical potentials rest on energies at 0 K in r²SCAN, by our DFT code, of the elements, the host and any competing phases, each relaxed within its symmetry and searched for lower magnetic states in small cells. Those phases were picked from lists of known and predicted crystals by earlier calculations and learned potentials' estimates, so one may have been missed. Unmeasured cells that seem to be only the host with a little of the guest weren't counted."], "on HSE06": ["Our DFT code then relaxed the perfect cell and 17 of the defect's structures in HSE06, on the same lattice. The perfect cell's atoms moved by up to 0.04 Å, which gained 0.07 eV, and the defect's structures were given the same moves beforehand. The valence-band top and the gap of 3.92 eV are HSE06's by our DFT code for the crystal's own cell, whose atoms were relaxed likewise, but on a k-mesh and with its symmetry kept. That widened the gap by 0.04 eV.", "The study in r²SCAN has these doubts. At a charge of +7 a lower form was found that couldn't be counted, so its energy and levels aren't settled. The hybrid started only from its structures and what those became in the other hybrid, so a level beside a charge of +7 isn't settled here either.", "At each structure's end our DFT code searched for a lower electronic state, with the net spin free. The atoms were held in that search, so it can miss a state that is lower only once they have moved. At a charge of +5 the state that counts is that search's, with two unpaired electrons, and lies 0.74 eV below the state with four unpaired electrons from which the search began, which is part of its gain on relaxing.", "At a charge of +5 the defect was also relaxed from the structure and spin that it has in DD-RSH-CAM, which gave no clearly lower state that it holds tightly. At a charge of +3 the defect was also relaxed from the structure and spin that it has in DD-RSH-CAM, which gave no clearly lower state that it holds tightly. At a charge of 0 the defect was also relaxed from the structure and spin that it has in DD-RSH-CAM, which gave the state that counts, whose gain on relaxing is from there. At a charge of −1 the defect was also relaxed from the structure and spin that it has in DD-RSH-CAM, which gave the state that counts, whose gain on relaxing is from there.", "With r²SCAN, VASP also relaxed the states that are stable or nearly so in a larger supercell, of 130 atoms whose images lie 12.8 Å apart, and corrected them likewise. That changed their energies by +0.77 eV at +7, +0.16 eV at +5, +0.08 eV at +4, +0.12 eV at +3, +0.14 eV at +2, +0.10 eV at +1, +0.05 eV at 0 and +0.20 eV at −1. One more state was run in that cell, but at a charge of +6, a carrier that was held in the first cell didn't stay localised there by our test, which can be too strict, so its energy is less sure. HSE06 wasn't run in that cell, and its energies at those charges are given the same changes. A still larger cell might move a level by up to as much again, either way. Any other charge takes the change of the nearest one that was repeated.", "As the Fermi level rises through the gap, the defect's charge goes from +5 to +3, then +2, then +1, then 0, then −1. (+5/+3) lies 0.31 eV above the valence-band top and 3.61 eV below the conduction-band bottom. It takes more than one electron at once, but there the charge +4 lies 0.08 eV higher, so near that a negative U isn't shown. (+3/+2) lies 1.31 eV above the valence-band top and 2.61 eV below the conduction-band bottom. (+2/+1) lies 2.46 eV above the valence-band top and 1.46 eV below the conduction-band bottom. (+1/0) lies 3.27 eV above the valence-band top and 0.64 eV below the conduction-band bottom. (0/−1) lies 3.35 eV above the valence-band top and 0.57 eV below the conduction-band bottom.", "Counting from the valence-band top, the study from r²SCAN's energies, in HSE06's gap of 3.88 eV on r²SCAN's structure, has (+7/+5) at 0.14 eV; (+5/+3) at 0.57 eV; (+3/+2) at 1.38 eV; (+2/+1) at 2.38 eV; (+1/0) at 3.07 eV; (0/−1) at 3.46 eV. Not all of that study's levels are settled.", "At a charge of +3, with two unpaired electrons and 87% of the atoms' spin on one Co, it has 4 O at 1.86 Å, and one Pb atom has moved 0.8 Å away from it. At a charge of +2, with three unpaired electrons and 84% of the atoms' spin on one Co, it has 4 O at 2.00 Å, and one Pb atom has moved 0.7 Å away from it. At a charge of +5, with two unpaired electrons and 81% of the atoms' spin on one Co, it has 4 O at 1.81 Å, and 2 Pb atoms have moved 0.7 to 0.8 Å away from it. At a charge of +1, with two unpaired electrons and 85% of the atoms' spin on one Co, it has 4 O at 2.08 to 2.14 Å, and one Pb atom has moved 0.7 Å away from it. At a charge of 0, with one unpaired electron and 91% of the atoms' spin on one Co and one Ti, it has 4 O at 2.09 to 2.12 Å, and one Pb atom has moved 0.9 Å away from it.", "The defect's own relaxation in HSE06 gained 0.24 eV at +7, 0.23 eV at +6, 0.85 eV at +5, 0.07 eV at +4, 0.05 eV at +3, 0.03 eV at +2, 0.04 eV at +1, 0.05 eV at 0 and 0.04 eV at −1.", "At a charge of +1 the defect can capture a hole from the valence-band top, which frees 2.46 eV. The atoms then move, by 7.2 amu^½ Å in mass-weighted distance, and give 0.96 eV to phonons, so the emission peaks at 1.50 eV. Of that relaxation, 0.29 eV is the correction for the cell's size, mostly for the ions' polarisation beyond it. The motion and its forces are only those within the cell. By the forces that set off that motion, the phonons' mean energy is 49 meV. That makes the band 0.51 eV wide at half its height in the cold, and 0.60 eV at 300 K. The two states' parabolas cross 0.58 eV up, which is the classical barrier to capture without light. Any error in HSE06's gap passes into these energies. Stiff modes rule the phonons' mean energy, and far softer ones the atoms' motion, so that Huang–Rhys factor can't be trusted. This isn't the light of a transition within Co's own d or f shells, which wasn't calculated. This hybrid's light, as it's calculated here, wasn't checked against measurement.", "At a charge of +7, +5, +3 and −1 at least one starting structure didn't settle, or moved atoms too far out for this cell, and is left out. Where Co has a partly filled d or f shell, its levels are less sure, since its starting structures and spins come from semilocal functionals, and a hybrid too can misplace such a shell. At a charge of +7 the search's last stage found a form 0.2 eV lower in PBEsol. It isn't counted, since it moved atoms too far out for this cell, may have distorted the crystal as a whole, or didn't settle in r²SCAN, so such a state isn't ruled out, and the energy and levels at that charge may be off by as much. At a charge of +5 the correction for the cell's size is 0.1 eV. It takes the charge as a point, and hasn't been tested here at so high a charge, so what rests on that state is less sure than usual.", "The charge 0 is stable by only 0.04 eV, which is within this method's error, so it may not be stable at all. In the study in r²SCAN, the last electron at a charge of −1 is bound hardly more deeply, if at all, than one that traps itself in the perfect crystal, which gains 0.39 eV with its self-interaction avoided. So it may belong or pass to the host, and that charge may not be stable. In such a compound of Pb and Ti, HSE06's gap may be too wide as well as too narrow, and the levels' depths err with it.", "The search was cut short on the side of more positive charges, so one that isn't counted may be stable near the valence band."], "on DD-RSH-CAM": ["Our DFT code then relaxed the perfect cell and 17 of the defect's structures in DD-RSH-CAM, on the same lattice. The perfect cell's atoms moved by up to 0.06 Å, which gained 0.17 eV, and the defect's structures were given the same moves beforehand. The valence-band top and the gap of 4.42 eV are DD-RSH-CAM's by our DFT code for the crystal's own cell, whose atoms were relaxed likewise, but on a k-mesh and with its symmetry kept. That widened the gap by 0.05 eV. DD-RSH-CAM's share of exact exchange falls from 100% at short range to 16% at long range, which is the inverse of the crystal's electronic permittivity, and is half way between at 0.3 Å. Where a band edge is made of d levels whose shell isn't full, DD-RSH-CAM's gap can be far too wide: by 1 to 3 eV in the monoxides from MnO to NiO (Liu et al., 2020, J. Phys.: Condens. Matter 32, 015502). In our tests it is 0.7 eV too wide in TiO₂, whose shell is empty, and in LiCoO₂, whose cobalt has no moment, it is 6.5 eV where HSE06 gives 4.2.", "The study in r²SCAN has these doubts. At a charge of +7 a lower form was found that couldn't be counted, so its energy and levels aren't settled. The hybrid started only from its structures and what those became in the other hybrid, so a level beside a charge of +7 isn't settled here either.", "At each structure's end our DFT code searched for a lower electronic state, with the net spin free. The atoms were held in that search, so it can miss a state that is lower only once they have moved. At a charge of +3 the state that counts is that search's, with four unpaired electrons, and lies 0.26 eV below the state with two unpaired electrons from which the search began, which is part of its gain on relaxing. At a charge of +2 the state that counts is that search's, with three unpaired electrons, and lies 0.82 eV below the state with one unpaired electron from which the search began, which is part of its gain on relaxing. At a charge of −1 the state that counts is that search's, with opposed moments and no net spin, and lies 3.13 eV below the state with no net spin from which the search began, which is part of its gain on relaxing.", "At a charge of +5 the defect was also relaxed from the structure and spin that it has in HSE06, which gave the state that counts, whose gain on relaxing is from there. At a charge of +3 the defect was also relaxed from the structure and spin that it has in HSE06, which gave no clearly lower state that it holds tightly. At a charge of 0 the defect was also relaxed from the structure and spin that it has in HSE06, which gave no clearly lower state that it holds tightly. At a charge of −1 the defect was also relaxed from the structure and spin that it has in HSE06, which gave no clearly lower state that it holds tightly.", "With r²SCAN, VASP also relaxed the states that are stable or nearly so in a larger supercell, of 130 atoms whose images lie 12.8 Å apart, and corrected them likewise. That changed their energies by +0.77 eV at +7, +0.16 eV at +5, +0.08 eV at +4, +0.12 eV at +3, +0.14 eV at +2, +0.10 eV at +1, +0.05 eV at 0 and +0.20 eV at −1. One more state was run in that cell, but at a charge of +6, a carrier that was held in the first cell didn't stay localised there by our test, which can be too strict, so its energy is less sure. DD-RSH-CAM wasn't run in that cell, and its energies at those charges are given the same changes. A still larger cell might move a level by up to as much again, either way. Any other charge takes the change of the nearest one that was repeated.", "As the Fermi level rises through the gap, the defect's charge goes from +6 to +5, then +3, then +2, then −1. (+6/+5) lies 0.22 eV above the valence-band top and 4.20 eV below the conduction-band bottom. (+5/+3) lies 0.30 eV above the valence-band top and 4.11 eV below the conduction-band bottom. It takes more than one electron at once (negative U), and there the charge +4 lies 0.36 eV higher. (+3/+2) lies 1.10 eV above the valence-band top and 3.32 eV below the conduction-band bottom. (+2/−1) lies 3.46 eV above the valence-band top and 0.95 eV below the conduction-band bottom. It takes more than one electron at once (negative U), and there the charge +1 lies 0.30 eV higher and 0 lies 0.17 eV higher.", "Counting from the valence-band top, the study from r²SCAN's energies, in HSE06's gap of 3.9 eV, has (+7/+5) at 0.14 eV; (+5/+3) at 0.57 eV; (+3/+2) at 1.38 eV; (+2/+1) at 2.38 eV; (+1/0) at 3.07 eV; (0/−1) at 3.46 eV. That puts (+7/+5) 3.74 eV, (+5/+3) 3.31 eV, (+3/+2) 2.49 eV, (+2/+1) 1.50 eV, (+1/0) 0.81 eV and (0/−1) 0.42 eV below HSE06's conduction-band bottom. Not all of that study's levels are settled.", "At a charge of +3, with four unpaired electrons and 80% of the atoms' spin on one Co, it has 4 O at 1.83 to 1.98 Å, and one Pb atom has moved 0.8 Å away from it. At a charge of +2, with three unpaired electrons and 90% of the atoms' spin on one Co, it has 4 O at 2.01 Å, and one Pb atom has moved 0.8 Å away from it. At a charge of +5, with two unpaired electrons and 95% of the atoms' spin on one Co, it has 4 O at 1.82 Å, and 2 Pb atoms have moved 0.7 to 0.9 Å away from it. At a charge of +6, with one unpaired electron and 65% of the atoms' spin on one Co, it has 4 O at 1.80 to 1.83 Å, and one Pb atom has moved 1.1 Å away from it. At a charge of −1, it has 4 O at 2.12 Å, and one Pb atom has moved 1.0 Å away from it.", "The defect's own relaxation in DD-RSH-CAM gained 0.53 eV at +7, 0.63 eV at +6, 0.11 eV at +5, 0.18 eV at +4, 0.37 eV at +3, 0.93 eV at +2, 0.09 eV at +1, 1.15 eV at 0 and 3.65 eV at −1.", "The following capture's numbers are only for information, and aren't settled, since one of its two states isn't counted as stable. At a charge of −1 the defect can capture a hole from the valence-band top, which frees 3.29 eV. Its luminescence isn't settled, since too much of its relaxation depends on how the final state lies in the supercell, so these numbers are only for information. The atoms then rearrange, by 32.7 amu^½ Å in mass-weighted distance, and give 0.39 eV to phonons, so the emission peaks at 2.90 eV. Of that relaxation, 0.34 eV is the correction for the cell's size, mostly for the ions' polarisation beyond it. The motion and its forces are only those within the cell. An atom moves by 1.5 Å or more, even to the nearest copy of the final structure. They relax too little within the cell for the phonons' energy to be told from noise, but by a classical estimate the band is 0.33 eV wide at half its height at 300 K. As it came, that energy is 203 meV, for a Huang–Rhys factor of 1.9, which is only for information. The two states' parabolas cross 5.4 eV up, which is the classical barrier to capture without light. Any error in DD-RSH-CAM's gap passes into these energies. The two charges' structures weren't found in matching places and orientations, and copies that are alike in the crystal can differ in energy in this supercell at its one k-point. So the final state was relaxed again from its copy nearest the initial structure, and ended 0.20 eV higher. The relaxation above is to the state as first found, and is unsure by at least that difference, which is 52% of it. This capture is at the level (0/−1), 3.29 eV above the valence-band top and 1.13 eV below the conduction-band bottom. That isn't among the levels above, since the state at a charge of 0 misses being stable by 0.17 eV where it comes nearest. In that state, with one unpaired electron and 90% of the atoms' spin on one Co and one Ti, it has 4 O at 2.10 to 2.12 Å, and one Pb atom has moved 0.9 Å away from it.", "At a charge of +7, +5, +3 and −1 at least one starting structure didn't settle, or moved atoms too far out for this cell, and is left out. Where Co has a partly filled d or f shell, its levels are less sure, since its starting structures and spins come from semilocal functionals, and a hybrid too can misplace such a shell. At a charge of +7 the search's last stage found a form 0.2 eV lower in PBEsol. It isn't counted, since it moved atoms too far out for this cell, may have distorted the crystal as a whole, or didn't settle in r²SCAN, so such a state isn't ruled out, and the energy and levels at that charge may be off by as much. That near the valence-band top, and at so high a charge, (+6/+5) may not lie in the gap at all, given the error of the correction for the cell's size. At a charge of +6 the correction for the cell's size is 0.3 eV. It takes the charge as a point, and hasn't been tested here at so high a charge, so what rests on that state is less sure than usual.", "The search was cut short on the side of more positive charges, so one that isn't counted may be stable near the valence band."]}, "run_times": ["HSE06 single point, with a search for lower states, in our DFT code (60 atoms): 20 s on one H200.", "HSE06 relaxation, with a search for lower states, in our DFT code (60 atoms): 18 s on one H200.", "HSE06 band edges of the host in our DFT code (10 atoms): 26 s on 16 vCPUs (AMD EPYC).", "HSE06 relaxation of the host's own cell in our DFT code (10 atoms): 149 s on 8 vCPUs (Intel Xeon).", "HSE06 band edges of the host in our DFT code (10 atoms): 80 s on 8 vCPUs (Intel Xeon).", "HSE06 relaxation, with a search for lower states, in our DFT code, 18 runs (60 to 61 atoms): 603 to 5,941 s each on 8 vCPUs (AMD EPYC, Intel Xeon).", "DD-RSH-CAM single point, with a search for lower states, in our DFT code (60 atoms): 26 s on one H200.", "DD-RSH-CAM relaxation, with a search for lower states, in our DFT code (60 atoms): 20 s on one H100.", "DD-RSH-CAM band edges of the host in our DFT code (10 atoms): 46 s on 16 vCPUs (AMD EPYC).", "DD-RSH-CAM relaxation of the host's own cell in our DFT code (10 atoms): 126 s on 8 vCPUs (AMD EPYC).", "DD-RSH-CAM band edges of the host in our DFT code (10 atoms): 94 s on 8 vCPUs (AMD EPYC).", "DD-RSH-CAM relaxation, with a search for lower states, in our DFT code, 19 runs (60 to 61 atoms): 745 to 22,349 s each on 8 vCPUs (AMD EPYC, Intel Xeon).", "HSE06 single point, with a search for lower states, in our DFT code (61 atoms): 963 s on 8 vCPUs (AMD EPYC).", "DD-RSH-CAM single point, with a search for lower states, in our DFT code (61 atoms): 3,703 s on 8 vCPUs (AMD EPYC).", "HSE06 single point of a reference in our DFT code (2 atoms): 372 s on 8 vCPUs (AMD EPYC).", "r²SCAN single point, with a search for lower states, in our DFT code, 8 runs (60 to 61 atoms): 34 to 169 s each on 8 vCPUs (AMD EPYC, Intel Xeon).", "r²SCAN single point of a reference in our DFT code (2 atoms): 17 s on 8 vCPUs (AMD EPYC).", "G₀W₀ of the host in our DFT code (10 atoms): 34 s on 16 vCPUs (Intel Xeon).", "G₀W₀ of a doped supercell in our DFT code (61 atoms): 72 s on 16 vCPUs (Intel Xeon)."]}